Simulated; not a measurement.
{"formula": "Rb4OBr2", "space_group": "I4/mmm", "property": "Bader charges", "method": {"name": "r²SCAN+rVV10, with Bader's analysis of the density", "program": "our DFT code", "known_error": "In our tests on over 100 crystals, our DFT code's and VASP's mean charges of an element differed by 0.01 e in the median, and by about 0.3 e at most, in perchlorates, where our DFT code's match a calculation with all the electrons."}, "notes": ["A Bader charge is not an oxidation state: in a salt it's usually smaller, and in an alloy it also counts how the atoms share the space.", "Our own script averages the atoms' charges, and gives any maximum of the density on a bond between two like atoms of a non-metal or metalloid to those atoms."], "caution": "The crystal's structure or ground state is in some doubt; see the notes after the results.", "values": {"mean_charges_e": {"Rb": 0.8, "O": -1.51, "Br": -0.85}, "mean_basin_volumes_Å3": {"Rb": 29.2, "O": 19.3, "Br": 49.8}}, "structure": {"cell": {"a": 5.376, "c": 17.127}, "sites": [["Rb", "4c", 0, 0.5, 0], ["Rb", "4e", 0, 0, 0.1555], ["O", "2a", 0, 0, 0], ["Br", "4e", 0, 0, 0.3584]], "relaxed_in": "r²SCAN+rVV10", "starting_structure": "a measured one from the Crystallography Open Database"}, "ground_state": {"method": "r²SCAN+rVV10", "program": "our DFT code", "energy_above_hull_meV_per_atom": 17, "magnetic_order": "none"}, "notes_on_the_results": {"notes": ["The basins leave out 5% of the cell, where the density is under 0.001 electrons per bohr³.", "The remaining notes are on the crystal's structure and ground state.", "At its size, the gap in r²SCAN+rVV10 is typically 20 to 40% too narrow, by our tests, and can be under half the real one."]}, "run_times": {"this_property": ["Our DFT code, r²SCAN+rVV10 single point with Bader charges (7 atoms, 147 k-points): 14 s on 4 vCPUs (AMD EPYC)."]}}